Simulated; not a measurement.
{"formula": "AcCuPu2N4", "space_group": "Cmcm", "property": "band gap", "method": {"name": "HSE06, without phonons or spin–orbit coupling", "program": "dft", "known_error": "We have no test on such magnets, and in our tests on four magnetic dioxides of actinides HSE06 missed the measured gap by 0.3 eV on average."}, "notes": ["HSE06 with spin–orbit coupling isn't set up here for magnets.", "Spin–orbit coupling, which is left out, splits a partly filled f shell, and may change this gap markedly.", "Coordinates of k are in the reciprocal axes of the conventional cell.", "The remaining notes are on the crystal's structure and ground state.", "A partly filled 5f shell has several states in r²SCAN, and a calculation can end in one that is up to 0.1 eV per atom above the lowest, with another gap and another ranking of the magnetic orders. In our tests, r²SCAN's volumes for metals with moments on plutonium ran from 6% too small to 10% too large.", "The ground state's moments on plutonium are the spins alone, without the orbital moments that spin–orbit coupling brings. The real moments on plutonium, and their order, may be quite different, and in many such metals they vanish.", "DFT can miss strong correlation in the 5f bands of plutonium, so the real states at the Fermi level may be quite different.", "r²SCAN can give a metal moments that are too large, or that the real one lacks, and can choose the wrong order."], "caution": "The crystal's structure or ground state is in some doubt; see the notes after the results.", "values": {"band_gap_eV": 0.63, "gap_type": "direct", "valence_top_at": "zone-boundary point k = (0, 1, 0)", "conduction_bottom_at": "zone-boundary point k = (0, 1, 0)", "least_direct_gap_eV": 0.63, "band_gap_with_spin_orbit_eV": null}, "structure": {"cell": {"a": 3.56, "b": 11.561, "c": 11.631}, "sites": [["Cu", "4c", 0, 0.1664, 0.25], ["Ac", "4c", 0, 0.8991, 0.25], ["Pu", "8f", 0, 0.3676, 0.5562], ["N", "4a", 0, 0, 0], ["N", "4c", 0, 0.5647, 0.25], ["N", "8f", 0, 0.263, 0.1084]], "relaxed_in": "r²SCAN", "starting_structure": "a calculated one from the Alexandria database"}, "ground_state": {"method": "r²SCAN", "program": "dft", "energy_above_hull_meV_per_atom": 0, "band_gap_eV": 0.0, "band_gap_with_spin_orbit_eV": 0.0, "magnetic_order": "ferromagnetic"}, "notes_on_the_results": {"notes": ["Both edges belong to the majority spin.", "The structure was relaxed as a metal's, since r²SCAN leaves it no gap.", "The remaining notes are on the crystal's structure and ground state.", "The gap depends on the magnetic order: on the k-points of the final runs in r²SCAN, an order with opposed spins at +18.0 meV per Pu has a gap of about 0.4 eV, where the given order has none.", "The ground state's bands, in r²SCAN, touch or overlap only slightly, and that functional can close a real gap."]}, "run_times": {"this_property": ["HSE06 single point with band energies, 3 runs (16 atoms, 40 k-points, spin-polarised): from 13 min (bands at 4 k-points) to 26 min (bands at 9 k-points) on 32 vCPUs (Intel Xeon), summing to 58 min.", "PBEsol+U single point, 2 runs (16 atoms, 12 k-points, spin-polarised): 36 to 64 s each on 4 vCPUs (Intel Xeon).", "PBEsol+U search for the lowest filling of the orbitals (16 atoms, 12 k-points, spin-polarised, light settings): 2.4 min on 4 vCPUs (Intel Xeon).", "Together these used 31 vCPU-hours."]}}